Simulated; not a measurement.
{"formula": "Y2MnNi2", "space_group": "Immm", "property": "electric field gradients and quadrupole couplings", "method": {"name": "r²SCAN", "program": "our DFT code", "known_error": "In our tests on 74 crystals, none a known magnet or with a U, 83 quadrupole couplings lay typically 10% from the measured ones, but small ones can be far off, and in four salts with nearly degenerate d orbitals Fe's Mössbauer splittings were mostly 1.6 to 3 times too large."}, "notes": ["The gradients are for atoms at rest. Vzz is the tensor's principal value of largest size. A coupling is the size of eQVzz/h, for the isotope's tabulated quadrupole moment Q (Stone, IAEA, INDC(NDS)-0833, 2021).", "The gradient at Ni is less sure than the known error says. In our repeats of gradients over 0.3 × 10²¹ V/m² that passed our other checks, our DFT code's and VASP's sizes differed by over a quarter at 17 of 48 sites of Ni and 12 of 44 of Ir, against 4% of all others.", "The gradients are those of the magnetic state, whose order, uneven filling of the orbitals or slight distortion can give a site a gradient or an asymmetry that the structure's symmetry forbids. Where it makes a site's atoms differ, the largest is given. An NQR line leaves out the hyperfine field of that order, which would split it.", "The remaining notes are on the crystal's structure and ground state.", "r²SCAN can give a metal moments that are too large, or that the real one lacks, and can choose the wrong order."], "caution": "Some of these results are doubtful; see the notes after them.", "values": {"sites": {"Y": {"Vzz_1e21_V_per_m2": 3.31, "asymmetry": 0.53}, "Mn": {"Vzz_1e21_V_per_m2": 7.66, "asymmetry": 0.36, "Vzz_axis": "at 88° to its shortest bond (to Ni)", "isotope": "55Mn", "quadrupole_coupling_size_MHz": 61.1, "highest_NQR_line_MHz": 17.9}, "Ni": {"Vzz_1e21_V_per_m2": 2.73, "asymmetry": 0.07, "isotope": "61Ni", "quadrupole_coupling_size_MHz": 10.7, "highest_NQR_line_MHz": 5.35}}}, "structure": {"cell": {"a": 4.141, "b": 5.454, "c": 8.345}, "sites": [["Y", "4i", 0, 0, 0.2974], ["Mn", "2b", 0, 0.5, 0.5], ["Ni", "4g", 0, 0.2675, 0]], "relaxed_in": "r²SCAN", "starting_structure": "a calculated one from the Alexandria database"}, "ground_state": {"method": "r²SCAN", "program": "our DFT code", "energy_above_hull_meV_per_atom": 8, "magnetic_order": "antiferromagnetic"}, "notes_on_the_results": {"notes": ["By Löwdin's projections, Mn's d orbitals hold 5.54 electrons, and dxy + dx²−y² − (dxz + dyz)/2 − dz² is +0.11, with z along the axis of Vzz. These counts move charge from anions to cations, so they compare only between sites with like neighbours, and to about 0.03 electron. A positive imbalance makes Vzz more positive, but uneven p orbitals, which aren't counted, often outweigh it.", "At Y and Ni, a coarser mesh of k-points may change the gradient by up to a quarter, or by 0.04 × 10²¹ V/m² where it is small.", "The remaining notes are on the crystal's structure and ground state.", "In its magnetic order, a distortion strains the crystal by up to 1.9% and shifts atoms by up to 0.01 Å, which is averaged out in the structure that is given."]}, "run_times": {"this_property": ["Our DFT code, r²SCAN single point with electric field gradients, 2 runs (10 atoms, spin-polarised): 54 s (1,024 k-points) and 96 s (2,304 k-points) on 16 vCPUs (AMD EPYC).", "Our DFT code, r²SCAN single point (10 atoms, 540 k-points, spin-polarised): 40 s on 16 vCPUs (Intel Xeon).", "Together these used 51 vCPU-minutes."]}}